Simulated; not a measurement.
{"formula": "TaV2Pt", "space_group": "P4_2/mmc", "property": "electric field gradients and quadrupole couplings", "method": {"name": "r²SCAN", "program": "dft", "known_error": "These runs use the DFT code's usual PAW data, as the ground state did."}, "notes": ["The gradients are for atoms at rest. Vzz is the tensor's principal value of largest size. A coupling is the size of eQVzz/h, for the isotope's tabulated quadrupole moment Q (Stone, IAEA, INDC(NDS)-0833, 2021).", "Spin–orbit coupling is left out, which can move the gradients at and beside Ta and Pt. In our tests it moved some heavy elements' by next to nothing, and Bi's in Bi₂Se₃ by over half.", "We haven't compared a gradient at Pt with measurement, so the known error doesn't cover it.", "The gradients are those of the magnetic state, whose order, uneven filling of the orbitals or slight distortion can give a site a gradient or an asymmetry that the structure's symmetry forbids. Where it makes a site's atoms differ, the largest is given. An NQR line leaves out the hyperfine field of that order, which would split it.", "The remaining notes are on the crystal's structure and ground state.", "r²SCAN can give a metal moments that are too large, or that the real one lacks, and can choose the wrong order."], "caution": "Some of these results are doubtful; see the notes after them.", "structure": {"cell": {"a": 4.901, "c": 5.068}, "sites": [["Ta", "2e", 0, 0, 0.25], ["V", "4k", 0.248, 0.5, 0.5], ["Pt", "2c", 0, 0.5, 0]], "relaxed_in": "r²SCAN", "starting_structure": "a calculated one from the Open Quantum Materials Database"}, "values": {"sites": {"Ta": {"Vzz_1e21_V_per_m2": 18.7, "asymmetry": 0.0, "isotope": "181Ta", "quadrupole_coupling_size_MHz": 1436, "highest_NQR_line_MHz": 308}, "V": {"Vzz_1e21_V_per_m2": 1.84, "asymmetry": 0.94, "isotope": "51V", "quadrupole_coupling_size_MHz": 2.31, "highest_NQR_line_MHz": 0.448}, "Pt": {"Vzz_1e21_V_per_m2": -7.24, "asymmetry": 0.03, "Vzz_axis": "at right angles to c"}}}, "ground_state": {"method": "r²SCAN", "program": "dft", "energy_above_hull_meV_per_atom": 38, "magnetic_order": "antiferromagnetic"}, "notes_on_the_results": {"notes": ["Among the atoms of Pt, Vzz lies along 2 different directions.", "By Löwdin's projections in the DFT code, Pt's d orbitals hold 8.78 electrons, and dxy + dx²−y² − (dxz + dyz)/2 − dz² is +0.04, with z along the axis of Vzz. These counts move charge from anions to cations, so they compare only between sites with like neighbours, and to about 0.03 electron. A positive imbalance makes Vzz more positive, but uneven p orbitals, which aren't counted, often outweigh it.", "The gradient at Pt is what is left of large parts that cancel.", "At Ta and V, a coarser mesh of k-points may change the gradient by up to a quarter, or by 0.04 × 10²¹ V/m² where it is small.", "Where the asymmetry is near 1, Vzz's sign and axis say little."]}, "run_times": {"this_property": ["r²SCAN single point with electric field gradients (8 atoms, 3,200 k-points, spin-polarised): 3.1 min on 16 vCPUs (Intel Xeon).", "r²SCAN single point with electric field gradients on a coarser k-mesh as a check (8 atoms, 1,458 k-points, spin-polarised): 76 s on 16 vCPUs (Intel Xeon).", "r²SCAN single point (8 atoms, 700 k-points, spin-polarised): 37 s on 16 vCPUs (AMD EPYC).", "Together these used 80 vCPU-minutes."]}}